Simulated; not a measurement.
{"formula": "Mg(NO3)3", "space_group": "Cc", "property": "surface energy and work function", "of": {"face": "(2 0 -1)", "terminations": ["O, with O at 0.45 Å and N at 0.59 Å beneath it as cut", "O, with Mg at 0.14 Å, O at 0.28 Å and N at 0.70 Å beneath it as cut"]}, "method": {"name": "r²SCAN on a slab", "program": "dft", "known_error": "In our r²SCAN tests on four faces of Fe and Ni, work functions were 0.25 to 1.0 eV too low, and Fe's mean surface energy matched measurement; other magnets' are untested."}, "notes": ["The slab was started in the crystal's magnetic order, and no other was tried at the face.", "The surface stress is rough: in our test on one face of a metal, it went from 0.8 to 1.9 N/m with the mesh and the thickness.", "The cut parts a slightly buckled plane of atoms, and a face that ends in the whole plane can have very different values.", "The cut breaks 5.7 Mg–O (2.07 to 2.09 Å) bonds per nm², for the two new faces together.", "The slab's two sides differ, so its energy and stress are their means, and any pair of numbers is in the order of the terminations.", "The slab is bare and stoichiometric. A learned potential (PET-OMat) chose its cut and starting positions, from which r²SCAN relaxed it, with its middle held. A reconstruction may have been missed, and no other thickness was tried.", "The remaining notes are on the crystal's structure and ground state.", "r²SCAN can give a metal moments that are too large, or that the real one lacks, and can choose the wrong order."], "caution": "Some of these results are doubtful; see the notes after them.", "values": {"mean_surface_energy_J_per_m2": 0.079, "work_function_eV": [7.86, 8.33], "mean_tensile_surface_stress_averaged_over_directions_N_per_m": -0.1, "outer_atoms_move_out_from_slab_middle_A": [{"O": 0.56}, {"O": -0.24}]}, "structure": {"cell": {"a": 13.819, "b": 6.774, "c": 8.842, "beta": 122.26}, "sites": [["Mg", "4a", 0, 0.2199, 0], ["N", "4a", 0.0671, 0.1684, 0.7185], ["N", "4a", 0.2491, 0.3878, 0.2039], ["N", "4a", 0.432, 0.0399, 0.7252], ["O", "4a", 0.0256, 0.1051, 0.8052], ["O", "4a", 0.0565, 0.0692, 0.5924], ["O", "4a", 0.1179, 0.3276, 0.7572], ["O", "4a", 0.1736, 0.2707, 0.1828], ["O", "4a", 0.2382, 0.5094, 0.582], ["O", "4a", 0.3382, 0.4017, 0.3563], ["O", "4a", 0.3603, 0.0629, 0.1023], ["O", "4a", 0.4681, 0.0029, 0.3857], ["O", "4a", 0.4718, 0.1928, 0.6979]], "relaxed_in": "r²SCAN", "starting_structure": "a calculated one from the Alexandria database", "slab": {"atoms": 52, "thickness_A": 13.3, "surface_cell": {"a": 6.77, "b": 8.5, "gamma": 66.5}}}, "ground_state": {"method": "r²SCAN", "program": "dft", "energy_above_hull_meV_per_atom": 94, "magnetic_order": "ferromagnetic", "kind_of_order_is_decided_in_this_method": false}, "notes_on_the_results": {"notes": ["Relaxing moves Mg atoms by up to 2.3 Å, so the values are of a face that has rearranged, and may no longer end as it was cut.", "The surface energy is so low that long-range dispersion forces, which r²SCAN lacks, may add much to it.", "The atoms of so soft a crystal can stay where the learned potential left them, with forces under the limit, so the outer atoms' moves are unsure.", "Another cut of this face gives 0.065 J/m², as the mean of its two sides.", "The remaining notes are on the crystal's structure and ground state.", "The magnetic order is undecided, since a rougher run with opposed spins, which are slight within the atomic spheres, ended near or below parallel spins and wasn't followed up.", "The ground state's Fermi level lies about 0.1 eV below a gap of about 3.6 eV, with 2 holes between them for every 26 atoms. The crystal's carriers and moments are those of holes in its anions' p bands. A functional without exact exchange spreads such holes too far, and so can a hybrid on the same symmetric structure. A real crystal would probably trap them, on single anions or in bonds between two, and not be a magnetic metal."]}, "run_times": {"this_property": ["The learned potential PET-OMat, first guess at the structure, which DFT may not use (26 atoms): 14 s on 4 vCPUs (Intel Xeon).", "The learned potential PET-OMat, screening and relaxations of candidate slabs, 4 runs: from 1.9 min (at most 96 atoms, 1 face) to 7.1 min (at most 96 atoms, 10 faces) on 16 vCPUs (AMD EPYC), summing to 18 min.", "r²SCAN relaxation in a fixed cell, 6 runs (52 atoms, 30 k-points, spin-polarised, cell with vacuum): from 4.0 min (13 steps) to 21 min (12 steps) on 16 vCPUs, summing to 53 min.", "r²SCAN single point, 9 runs (spin-polarised): from 1.7 min to 6.1 min (both of those: 52 atoms, 56 k-points, cell with vacuum) on 16 vCPUs, summing to 37 min.", "Together these used 29 vCPU-hours.", "These runs were for 6 cuts of its faces together."]}}